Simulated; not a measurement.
{"formula": "Na2Au", "space_group": "I4/mcm", "property": "Bader charges", "method": {"name": "r²SCAN, with Bader's analysis of the density", "program": "our DFT code", "known_error": "In our tests on over 100 crystals, our DFT code's and VASP's mean charges of an element differed by 0.01 e in the median, and by about 0.3 e at most, in perchlorates, where our DFT code's match a calculation with all the electrons."}, "notes": ["A Bader charge is not an oxidation state: in a salt it's usually smaller, and in an alloy it also counts how the atoms share the space.", "Our own script averages the atoms' charges, and gives any maximum of the density on a bond between two like atoms of a non-metal or metalloid to those atoms.", "Electrons between the atoms, as in an electride, count as an atom's unless the density has a maximum there.", "The values leave out spin–orbit coupling."], "structure": {"cell": {"a": 7.291, "c": 5.619}, "sites": [["Na", "8h", 0.1742, 0.6742, 0], ["Au", "4a", 0, 0, 0.25]], "relaxed_in": "r²SCAN", "starting_structure": "a calculated one from the Materials Project"}, "values": {"mean_charges_e": {"Na": 0.71, "Au": -1.42}, "mean_basin_volumes_Å3": {"Na": 12.7, "Au": 48.8}}, "ground_state": {"method": "r²SCAN", "program": "our DFT code", "energy_above_hull_meV_per_atom": 0, "magnetic_order": "none"}, "run_times": {"this_property": ["Our DFT code, r²SCAN single point with Bader charges (6 atoms, 9×9×9 k-mesh): 12 s on 4 vCPUs (AMD EPYC)."]}}